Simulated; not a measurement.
{"material": "amorphous SiO₂/largely crystalline HfO₂ with an oxide layer of Nb", "family": "dipole layers between amorphous silica and largely crystalline hafnia", "design": {"dopant": "Nb", "codopant": null, "share": 50}, "added_cations_1e14_per_cm2": {"Nb": 7.26}, "method": "Learned potentials made this structure. NEP89 quenched the two films, and PET-MAD relaxed them, and then, with every mass set to 25 u, melted the middle of the stack at 5000 K, held it at 3200 K for 4.5 ps, cooled it to 1400 K in 9 ps and then to 100 K, and relaxed it. r²SCAN at 500 eV (PAW, Γ point, dipole correction) then relaxed it for up to 12 steps, towards 0.12 eV/Å. Atoms tagged 0 stayed where the potentials put them, and those tagged 2 moved as one body. The undoped stacks' and crystalline oxides' values were calculated beforehand in the DFT code, with the same PAW files. A threshold shift is the vacuum step of a blank, which is the same stack with a layer of HfO₂, less this stack's.", "check_against_measurements": "This method missed its check: for six elements, differences between mean shifts were 0.32 V off, where 0.25 was allowed and predicting no change gives 0.44. That supports a large change's direction, and not its size. The other quantities are unchecked. No measured shift was compared for Nb.", "limits": "There is no silicon channel, gate metal or fixed charge, and the layer was put at the interface by hand. The potentials have no explicit long-range electrostatics. PET-MAD's energies favour large dipoles more than r²SCAN's do, so it probably exaggerates differences between layers. The slab's free faces can set its gap. The melt's height is fixed by an assumed volume for each oxide, which the added thickness mostly repeats.", "note": "This is one small glass. Its step scatters from glass to glass by 0.6 to 1.2 V, depending on the layer, so only the mean of many is a prediction. A state's shares are as the DFT code divides it among the atoms, and another division would give other shares.", "zero_of_the_shifts": "The blank only adds HfO₂ to HfO₂, which should shift nothing, yet its vacuum step lies 0.26 ± 0.05 V from that of the stack with no layer, for an unknown cause. So the zero of these shifts is unsure by about that much, and those from the blank were mostly more negative than the measured ones. This layer's mean shift is negative from the blank and positive from the stack with no layer, so the calculation doesn't show which way it moves a threshold.", "threshold_shift_of_all_cells_V": {"mean": -0.194, "standard_error": 0.054, "cells": 128, "mean_from_the_stack_with_no_layer": 0.071}, "r2SCAN": {"vacuum_step_hafnia_less_silica_eV": -1.671, "slab_gap_eV": 3.369, "highest_filled_state_shares": {"Si": 0.01, "O": 0.95, "Hf": 0.03, "Nb": 0.01}, "lowest_empty_state_shares": {"Si": 0.03, "O": 0.36, "Hf": 0.01, "Nb": 0.6}, "threshold_shift_V": -0.112, "largest_force_left_eV_per_angstrom": 0.099, "dopants": {"Nb": {"effective_coordination_number": 4.75, "oxygen_bond_angstrom": 1.923, "share_of_its_oxygens_on_Si": 0.34, "share_of_its_oxygens_on_Hf": 0.53}}, "Si_O_Si_bridges": 40, "oxygens_on_one_Si": 16, "O_O_bonds": 0}, "structure_from_the_learned_potentials": {"cell_angstrom": [10.5, 10.5, 30.0], "elements": "Si Si Si O O Si O Si O O O O O Si O Si O Si O O O Si O O Si O O O O O Si Si Si O Si Si O Si O O O O Si O Si O O O O O Si Si O O O Si Si O O O Si O O Si O O O O O O O O O O Hf O Hf Hf Hf O O Hf O O O O O O Hf Hf O Hf Hf O O Hf Hf O O Hf Hf Hf O O O Hf O Hf O Hf Hf O O O O O Hf O O Hf O O O O O O O O O O Hf O O O O O Hf O O Hf O O O Hf Nb Nb Nb O O O Nb O Nb O O O O O O O Nb O O O Nb O O Nb O O O O", "tags": "0111111110000101010111011111001000110011111001111100000000010000100101112111222211211221122121221212212121112212111211221111212112112221212222211111111111111111111111111111", "positions_angstrom": [[6.223, 4.49, 6.648], [5.976, 4.235, 9.74], [8.413, 2.619, 10.581], [1.24, 2.723, 14.318], [6.838, 3.148, 13.856], [1.443, 5.688, 10.695], [1.138, 4.866, 9.34], [9.852, 6.403, 17.177], [0.072, 5.75, 11.542], [4.187, 0.811, 5.997], [7.568, 8.087, 6.099], [6.368, 3.982, 8.176], [7.666, 4.291, 5.9], [5.901, 4.492, 14.1], [9.73, 7.758, 7.58], [3.648, 0.047, 11.749], [4.166, 2.169, 8.192], [2.609, 2.078, 13.77], [9.373, 4.705, 7.834], [8.766, 2.134, 12.07], [2.61, 0.751, 12.789], [9.987, 9.196, 12.824], [4.89, 8.663, 6.452], [8.692, 10.161, 12.89], [9.123, 6.411, 11.648], [6.084, 5.811, 9.969], [8.521, 6.872, 10.199], [6.99, 10.451, 10.965], [3.679, 10.112, 8.291], [10.27, 10.38, 7.308], [7.474, 0.15, 9.436], [9.988, 9.17, 8.322], [6.169, 7.696, 6.908], [6.127, 0.39, 8.473], [6.912, 7.165, 9.931], [3.955, 4.249, 11.873], [9.416, 6.224, 5.551], [9.2, 7.764, 6.046], [9.659, 3.536, 10.191], [2.624, 5.108, 11.61], [2.032, 7.247, 16.179], [9.37, 7.658, 12.779], [1.498, 8.746, 10.435], [8.571, 9.499, 8.999], [10.389, 3.931, 8.847], [6.526, 7.954, 11.303], [8.353, 1.511, 9.416], [7.032, 3.418, 10.635], [1.866, 7.195, 10.385], [8.093, 5.623, 12.559], [9.216, 4.729, 6.204], [3.746, 9.859, 6.671], [6.428, 7.874, 8.532], [5.076, 3.48, 6.042], [2.205, 9.547, 6.13], [0.645, 10.102, 5.975], [0.906, 2.618, 6.305], [0.977, 9.071, 8.942], [0.717, 1.18, 5.503], [3.503, 3.033, 12.814], [3.995, 2.358, 6.571], [5.842, 6.102, 6.61], [2.51, 2.918, 6.179], [4.596, 0.791, 8.954], [4.331, 0.941, 10.548], [0.59, 2.769, 7.925], [10.373, 3.712, 5.628], [2.831, 9.453, 10.919], [10.183, 8.895, 5.28], [2.673, 9.648, 16.019], [4.832, 9.795, 12.583], [4.54, 3.854, 10.4], [9.738, 4.672, 22.898], [8.336, 5.885, 17.48], [9.922, 7.204, 20.572], [6.659, 5.667, 14.86], [0.989, 0.537, 23.191], [6.238, 8.445, 24.288], [2.734, 3.199, 24.29], [6.238, 9.919, 22.899], [4.493, 0.678, 21.107], [10.373, 3.37, 15.692], [6.238, 1.947, 22.706], [4.431, 5.86, 20.926], [4.809, 4.002, 15.213], [4.486, 1.902, 24.663], [0.988, 1.907, 24.663], [3.093, 8.251, 18.699], [6.161, 1.997, 20.622], [9.738, 3.201, 24.291], [2.739, 9.922, 22.905], [9.69, 2.314, 20.521], [6.235, 3.198, 24.29], [8.088, 6.403, 21.057], [0.988, 7.155, 24.664], [9.741, 8.45, 24.292], [8.381, 6.429, 14.412], [2.738, 1.949, 22.705], [4.397, 8.345, 20.841], [4.488, 0.535, 23.19], [4.486, 5.784, 23.184], [0.745, 10.035, 19.396], [6.241, 7.196, 22.701], [4.999, 9.364, 17.514], [7.984, 1.902, 24.662], [4.521, 9.756, 19.45], [10.499, 6.704, 18.648], [7.918, 10.187, 19.059], [7.989, 7.152, 24.657], [0.987, 5.788, 23.188], [6.18, 7.061, 20.601], [0.984, 4.349, 24.717], [7.69, 3.155, 20.025], [0.99, 5.995, 21.099], [0.379, 9.576, 17.468], [4.486, 4.343, 24.712], [2.77, 1.911, 20.592], [1.187, 8.496, 20.603], [9.744, 1.951, 22.707], [2.739, 8.448, 24.29], [2.573, 5.405, 19.099], [0.954, 2.957, 17.53], [7.972, 0.822, 21.041], [6.118, 0.738, 19.105], [7.986, 4.345, 24.713], [4.446, 6.224, 17.399], [9.74, 9.922, 22.904], [9.455, 4.811, 14.759], [9.684, 4.196, 19.402], [6.237, 4.669, 22.898], [2.721, 7.103, 20.471], [3.571, 3.159, 17.764], [4.489, 7.15, 24.657], [2.737, 7.199, 22.704], [9.748, 7.201, 22.704], [6.033, 3.605, 17.724], [7.987, 5.784, 23.186], [0.881, 0.829, 21.072], [2.735, 4.671, 22.902], [7.988, 0.534, 23.19], [4.49, 9.592, 24.715], [7.986, 9.594, 24.716], [0.99, 9.597, 24.72], [4.55, 4.722, 18.861], [1.074, 8.884, 15.889], [6.195, 9.726, 15.904], [0.95, 4.396, 18.649], [1.23, 3.157, 20.241], [0.309, 9.235, 11.437], [9.357, 8.998, 19.813], [4.606, 2.559, 16.369], [7.162, 8.383, 14.165], [7.975, 1.638, 13.696], [7.633, 9.613, 17.052], [2.704, 0.4, 19.253], [4.997, 8.284, 15.422], [9.666, 0.983, 19.066], [0.351, 5.144, 16.843], [6.626, 0.338, 14.161], [9.74, 7.417, 15.919], [3.773, 7.83, 16.838], [3.448, 1.729, 15.132], [9.213, 1.768, 14.968], [0.4, 9.362, 14.134], [7.774, 4.218, 18.278], [6.604, 8.762, 19.663], [4.455, 3.133, 20.286], [6.674, 9.336, 12.587], [8.684, 3.24, 17.08], [5.743, 1.056, 16.407], [6.349, 5.576, 19.253], [5.128, 4.971, 12.751]]}, "structure_after_r2SCAN": {"cell_angstrom": [10.5, 10.5, 30.0], "elements": "Si Si Si O O Si O Si O O O O O Si O Si O Si O O O Si O O Si O O O O O Si Si Si O Si Si O Si O O O O Si O Si O O O O O Si Si O O O Si Si O O O Si O O Si O O O O O O O O O O Hf O Hf Hf Hf O O Hf O O O O O O Hf Hf O Hf Hf O O Hf Hf O O Hf Hf Hf O O O Hf O Hf O Hf Hf O O O O O Hf O O Hf O O O O O O O O O O Hf O O O O O Hf O O Hf O O O Hf Nb Nb Nb O O O Nb O Nb O O O O O O O Nb O O O Nb O O Nb O O O O", "tags": "0111111110000101010111011111001000110011111001111100000000010000100101112111222211211221122121221212212121112212111211221111212112112221212222211111111111111111111111111111", "positions_angstrom": [[6.223, 4.49, 6.648], [5.941, 4.204, 9.729], [8.39, 2.603, 10.556], [1.102, 2.612, 14.063], [6.794, 3.002, 13.798], [1.39, 5.619, 10.737], [1.144, 4.834, 9.352], [9.788, 6.169, 17.02], [0.004, 5.619, 11.56], [4.187, 0.811, 5.997], [7.568, 8.087, 6.099], [6.368, 3.982, 8.176], [7.666, 4.291, 5.9], [5.827, 4.304, 14.093], [9.73, 7.758, 7.58], [3.613, -0.046, 11.681], [4.166, 2.169, 8.192], [2.489, 1.95, 13.618], [9.373, 4.705, 7.834], [8.741, 2.053, 12.019], [2.507, 0.614, 12.666], [9.94, 9.109, 12.761], [4.89, 8.663, 6.452], [8.631, 10.048, 12.824], [9.073, 6.326, 11.592], [6.028, 5.781, 9.952], [8.506, 6.794, 10.132], [6.954, 10.425, 10.942], [3.679, 10.112, 8.291], [10.27, 10.38, 7.308], [7.469, 0.144, 9.419], [9.988, 9.17, 8.322], [6.169, 7.696, 6.908], [6.127, 0.39, 8.473], [6.898, 7.104, 9.89], [3.902, 4.156, 11.846], [9.416, 6.224, 5.551], [9.2, 7.764, 6.046], [9.625, 3.533, 10.172], [2.584, 5.053, 11.638], [1.961, 6.983, 15.946], [9.334, 7.574, 12.701], [1.472, 8.703, 10.424], [8.571, 9.499, 8.999], [10.389, 3.931, 8.847], [6.515, 7.894, 11.255], [8.335, 1.504, 9.385], [6.995, 3.382, 10.623], [1.735, 7.138, 10.43], [7.982, 5.575, 12.459], [9.216, 4.729, 6.204], [3.746, 9.859, 6.671], [6.428, 7.874, 8.532], [5.076, 3.48, 6.042], [2.205, 9.547, 6.13], [0.645, 10.102, 5.975], [0.906, 2.618, 6.305], [0.977, 9.071, 8.942], [0.717, 1.18, 5.503], [3.446, 2.884, 12.707], [3.995, 2.358, 6.571], [5.842, 6.102, 6.61], [2.51, 2.918, 6.179], [4.596, 0.791, 8.954], [4.302, 0.908, 10.542], [0.59, 2.769, 7.925], [10.373, 3.712, 5.628], [2.868, 9.318, 10.848], [10.183, 8.895, 5.28], [2.637, 9.409, 15.961], [4.794, 9.729, 12.537], [4.498, 3.816, 10.369], [9.658, 4.352, 22.686], [8.275, 5.67, 17.352], [9.836, 6.901, 20.382], [6.594, 5.482, 14.847], [0.91, 0.216, 22.979], [6.158, 8.125, 24.076], [2.654, 2.878, 24.078], [6.158, 9.599, 22.687], [4.418, 0.358, 20.895], [10.276, 3.199, 15.482], [6.158, 1.626, 22.493], [4.351, 5.548, 20.716], [4.754, 3.736, 15.179], [4.406, 1.582, 24.451], [0.908, 1.587, 24.451], [2.993, 7.939, 18.51], [6.086, 1.683, 20.407], [9.658, 2.88, 24.078], [2.66, 9.602, 22.693], [9.606, 2.014, 20.309], [6.155, 2.877, 24.078], [8.006, 6.08, 20.852], [0.908, 6.835, 24.452], [9.661, 8.129, 24.08], [8.279, 6.282, 14.335], [2.658, 1.629, 22.493], [4.323, 8.028, 20.643], [4.408, 0.215, 22.978], [4.406, 5.463, 22.972], [0.675, 9.723, 19.232], [6.161, 6.875, 22.489], [5.008, 8.914, 17.37], [7.904, 1.582, 24.45], [4.446, 9.429, 19.25], [10.478, 6.418, 18.481], [7.85, 9.882, 18.866], [7.909, 6.832, 24.445], [0.907, 5.468, 22.976], [6.107, 6.766, 20.4], [0.904, 4.029, 24.505], [7.626, 2.849, 19.846], [0.905, 5.679, 20.894], [0.293, 9.286, 17.317], [4.407, 4.023, 24.499], [2.708, 1.611, 20.366], [1.104, 8.189, 20.443], [9.664, 1.631, 22.495], [2.659, 8.127, 24.078], [2.486, 5.107, 18.91], [0.842, 2.709, 17.274], [7.892, 0.508, 20.832], [6.039, 0.423, 18.901], [7.906, 4.024, 24.501], [4.356, 5.884, 17.214], [9.66, 9.601, 22.692], [9.344, 4.651, 14.588], [9.596, 3.918, 19.206], [6.157, 4.349, 22.686], [2.628, 6.802, 20.263], [3.43, 2.818, 17.713], [4.41, 6.83, 24.445], [2.657, 6.878, 22.491], [9.669, 6.881, 22.492], [5.928, 3.253, 17.635], [7.907, 5.464, 22.974], [0.812, 0.531, 20.869], [2.655, 4.351, 22.69], [7.908, 0.213, 22.978], [4.41, 9.272, 24.503], [7.907, 9.273, 24.504], [0.91, 9.277, 24.508], [4.459, 4.416, 18.722], [1.042, 8.657, 15.75], [6.098, 9.427, 15.742], [0.863, 4.114, 18.444], [1.147, 2.835, 19.992], [0.289, 9.238, 11.402], [9.288, 8.688, 19.62], [4.448, 2.257, 16.278], [7.082, 8.26, 14.111], [7.92, 1.489, 13.613], [7.557, 9.372, 16.87], [2.635, 0.086, 19.052], [4.855, 8.013, 15.202], [9.594, 0.691, 18.867], [0.28, 4.916, 16.655], [6.563, 0.21, 14.091], [9.68, 7.213, 15.789], [3.704, 7.491, 16.638], [3.233, 1.578, 15.021], [9.162, 1.543, 14.878], [0.36, 9.271, 14.059], [7.677, 3.97, 18.118], [6.554, 8.471, 19.512], [4.39, 2.836, 20.162], [6.632, 9.268, 12.512], [8.561, 3.067, 16.858], [5.475, 0.69, 16.277], [6.267, 5.3, 19.04], [5.052, 4.84, 12.768]]}, "run_times": ["melt and quench of 2 cells with the learned potential PET-MAD, 64 runs (172 atoms): 2,460 to 5,323 s each on 4 vCPUs (AMD EPYC, Intel Xeon).", "r²SCAN relaxation, 128 runs (172 atoms): 103 to 619 s each on 16 vCPUs (AMD EPYC, Intel Xeon).", "HSE06 single point, 4 runs (172 atoms): 422 to 573 s each on 16 vCPUs (AMD EPYC)."]}